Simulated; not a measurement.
{"formula": "SiTe", "space_group": "P-3m1", "property": "relaxed structure and formation energy", "method": {"name": "r²SCAN+rVV10", "program": "dft", "known_error": "On layered crystals in our tests, it missed measured formation enthalpies by 0.08 eV per atom and volumes by 1.9% on average. Its competing phases and elements may have used any of our builds. Put on one zero, their energies agreed within 0.13 meV per atom in nine of ten, but about one magnetic run in fifty ended in another state."}, "notes": ["A learned potential took the relaxation's first steps, and DFT finished it. No distortion of lower symmetry was looked for, except any that an order of spins or orbitals brings, so the crystal may be unstable against one.", "The values with spin–orbit coupling rest on a further run, with no atom moved. All the others leave it out.", "The hull is built from a list of measured and predicted phases of these elements, in the same method. Most of those were relaxed by a learned potential and then loosely by DFT, which in a few left the potential's cell as it was.", "The states at the Fermi level are averaged over about 0.1 eV.", "A label such as Si1 counts that element's sites, in the structure's order.", "The formation energy is relative to diamond Si and trigonal Te."], "values": {"formation_energy_eV_per_atom": 0.052, "energy_above_hull_meV_per_atom": 133, "cohesive_energy_eV_per_atom": 3.61, "band_gap_eV": 0.0, "states_at_fermi_level_per_eV_per_atom": 0.07, "unenhanced_sommerfeld_coefficient_mJ_per_K2_per_mol_of_atoms": 0.17, "density_g_per_cm3": 5.02, "volume_Å3_per_atom": 25.77, "magnetic_order": "none", "formation_energy_with_spin_orbit_eV_per_atom": 0.059, "band_gap_with_spin_orbit_eV": 0.0, "states_at_fermi_level_with_spin_orbit_per_eV_per_atom": 0.06, "dimensions_of_bonding": 2, "is_polar": false, "nearest_neighbours_Å": {"Si–Te": 2.67}, "neighbours": {"Si1": "3 Te at 2.67 Å and 3 Si at 2.70 Å", "Si2": "3 Te at 2.67 Å and 3 Si at 2.70 Å", "Si3": "3 Te at 2.67 Å and 3 Si at 2.70 Å", "Te1": "3 Si at 2.67 Å", "Te2": "3 Si at 2.67 Å", "Te3": "3 Si at 2.67 Å"}, "lowest_mixture_of_other_formulas": [{"formula": "Si2Te3", "space_group": "P1", "share_of_atoms": 0.833, "formation_energy_eV_per_atom": -0.097, "structure_is_from": "our own calculations"}, {"formula": "Si", "share_of_atoms": 0.167}], "energy_above_that_mixture_meV_per_atom": 133}, "measured": ["Measured on SiTe (amorphous): optical gap 1.24 eV (mobility edge to mobility edge transition, pump-probe reflectivity)."], "structure": {"cell": {"a": 3.859, "c": 23.974}, "sites": [["Si", "2c", 0, 0, 0.1986], ["Si", "2d", "1/3", "2/3", 0.1347], ["Si", "2d", "1/3", "2/3", 0.4681], ["Te", "2c", 0, 0, 0.4066], ["Te", "2d", "1/3", "2/3", 0.7398], ["Te", "2d", "1/3", "2/3", 0.9269]], "relaxed_in": "r²SCAN+rVV10", "before_relaxation": {"source": "a calculated one from the Alexandria database", "space_group": "P-3m1", "cell": {"a": 3.889, "c": 25.516}, "sites": [["Si", "2c", 0, 0, 0.1982], ["Si", "2d", "1/3", "2/3", 0.1391], ["Si", "2d", "1/3", "2/3", 0.4705], ["Te", "2c", 0, 0, 0.4122], ["Te", "2d", "1/3", "2/3", 0.7435], ["Te", "2d", "1/3", "2/3", 0.9191]]}}, "notes_on_the_results": {"notes": ["Through its 3 Te, each Si shares corners with 6 Si (Si–Te–Si 92°).", "The strongest bonds, judged by their lengths, form layers, and the shortest contact between those is Si–Si at 2.70 Å.", "Another structure of this formula, one from Alexandria in space group Cmc2_1, lies 74 meV per atom below the crystal. That structure has a formation energy of −0.022 eV per atom and 28.6 Å³ per atom, and is listed with 4 atoms in its primitive cell. On its own mesh of k-points, that structure's gap is 0.7 eV in r²SCAN+rVV10 (a full calculation, which looks between those k-points, may find it up to 1 eV narrower, or closed).", "No moments survive from a start with parallel spins.", "It has no gap, as the valence and conduction bands overlap, by at least 0.23 eV.", "With spin–orbit coupling it has no gap, as the valence and conduction bands overlap by at least 0.16 eV. Without it there is none, as they overlap by at least 0.23 eV. The two overlaps come from different k-points, so a change in them needn't all be the coupling's."]}, "run_times": {"relaxation_and_ground_state": ["The learned potential PET-MAD, first guess at the structure, which DFT may not use (12 atoms): 10 s on 4 vCPUs (AMD EPYC).", "r²SCAN+rVV10 single point, 2 runs (12 atoms): 9 s (144 k-points, light settings) and 11 s (36 k-points, spin-polarised) on 4 vCPUs (AMD EPYC).", "r²SCAN+rVV10 single point (12 atoms, 144 k-points, spin-polarised, light settings): 8 s on 16 vCPUs (AMD EPYC).", "r²SCAN+rVV10 relaxation, 2 runs (12 atoms): 7 s (441 k-points, 2 steps) and 10 s (144 k-points, 6 steps) on 16 vCPUs (AMD EPYC).", "r²SCAN+rVV10 single point with band energies, 3 runs (12 atoms, 200 k-points): from 6 s (bands at 15 k-points) to 20 s (bands at 339 k-points) on 16 vCPUs (AMD EPYC), summing to 40 s.", "r²SCAN+rVV10 single point with density of states (12 atoms, 144 k-points, 1,152-point k-mesh for the density of states): 11 s on 16 vCPUs (AMD EPYC).", "r²SCAN+rVV10+SOC single point with density of states (12 atoms, 144 k-points, 1,152-point k-mesh for the density of states): 30 s on 16 vCPUs (AMD EPYC).", "r²SCAN+rVV10+SOC single point with band energies (12 atoms, 144 k-points, bands at 9 k-points): 10 s on 16 vCPUs (AMD EPYC).", "Together these used 33 vCPU-minutes."]}}